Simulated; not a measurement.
{"formula": "Mg2Rh2Ge", "space_group": "P4/mbm", "property": "Bader charges", "method": {"name": "r²SCAN, with Bader's analysis of the density", "program": "our DFT code", "known_error": "In our tests on over 100 crystals, our DFT code's and VASP's mean charges of an element differed by 0.01 e in the median, and by about 0.3 e at most, in perchlorates, where our DFT code's match a calculation with all the electrons."}, "notes": ["A Bader charge is not an oxidation state: in a salt it's usually smaller, and in an alloy it also counts how the atoms share the space.", "Our own script averages the atoms' charges, and gives any maximum of the density on a bond between two like atoms of a non-metal or metalloid to those atoms.", "Electrons between the atoms, as in an electride, count as an atom's unless the density has a maximum there."], "values": {"mean_charges_e": {"Mg": 1.57, "Rh": -1.54, "Ge": -0.08}, "mean_basin_volumes_Å3": {"Mg": 6.1, "Rh": 25.6, "Ge": 19.0}}, "structure": {"cell": {"a": 6.243, "c": 4.233}, "sites": [["Mg", "4g", 0.1625, 0.6625, 0], ["Rh", "4h", 0.3507, 0.8507, 0.5], ["Ge", "2b", 0, 0, 0.5]], "relaxed_in": "r²SCAN", "starting_structure": "a calculated one from the Open Quantum Materials Database"}, "ground_state": {"method": "r²SCAN", "program": "our DFT code", "energy_above_hull_meV_per_atom": 24, "magnetic_order": "none"}, "run_times": {"this_property": ["Our DFT code, r²SCAN single point with Bader charges (10 atoms, 512 k-points): 32 s on 4 vCPUs (AMD EPYC)."]}}